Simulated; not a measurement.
{"material": "amorphous SiO₂/largely crystalline HfO₂ with an oxide layer of Gd, at 10.9×10¹⁴ cations/cm²", "family": "thinner and thicker dipole layers between amorphous silica and largely crystalline hafnia", "design": {"dopant": "Gd", "codopant": null, "share": 50, "cations": 12}, "added_cations_1e14_per_cm2": {"Gd": 10.88}, "method": "Learned potentials made this structure. NEP89 quenched the two films, and PET-MAD relaxed them, and then, with every mass set to 25 u, melted the middle of the stack at 5000 K, held it at 3200 K for 4.5 ps, cooled it to 1400 K in 9 ps and then to 100 K, and relaxed it. r²SCAN in VASP at 420 eV (PAW, Γ point, dipole correction) then relaxed it for up to 12 steps, towards 0.12 eV/Å. Atoms tagged 0 stayed where the potentials put them, and those tagged 2 moved as one body. A threshold shift is the vacuum step of a blank, which is the same stack with a layer of HfO₂, less this stack's. The learned potential is poor for open 4f shells, so it melted Y in place of Gd, and only the DFT relaxation tells the two apart. There Gd is trivalent, with its 4f electrons held in the core, so their levels are left out of the gap. Our DFT code has no PAW file of Eu, Gd or Yb with 4f in the core, so VASP calculated these cells. The undoped ones are our DFT code's. The blank's layer has as many cations as this one. What HSE06 adds to the blank is taken from a blank with eight. No cell was tested for whether bonds still join the silica to the hafnia.", "check_against_measurements": "At this dose the method failed its check. With La, Al and Y, mean shifts from the blank were 0.37 V off, where predicting no shift gives 0.29, though the three came out in the measured order. From the stack with no layer, which wasn't the check's zero, they were 0.20 V off. The measured values were interpolated or scaled from other doses, and the other elements and quantities are unchecked at this one. Measured with Gd alone, in other stacks: about −0.35 V from a cap of unknown dose, though +0.11 V without the gate's silicon overlayer (Caraveo-Frescas et al., Applied Physics Letters, 2012).", "limits": "There is no silicon channel, gate metal or fixed charge, and the layer was put at the interface by hand. The potentials have no explicit long-range electrostatics. PET-MAD's energies favour large dipoles more than r²SCAN's do, so it probably exaggerates differences between layers. The slab's free faces can set its gap. The melt's height is fixed by an assumed volume for each oxide, which the added thickness mostly repeats.", "note": "This is one small glass. Its step scatters from glass to glass by 0.6 to 1.2 V, depending on the layer, so only the mean of many is a prediction. A state's shares are of its weight inside VASP's PAW spheres, and another division would give other shares.", "zero_of_the_shifts": "The blank only adds HfO₂ to HfO₂, which should shift nothing, yet its vacuum step lies 0.41 ± 0.05 V from that of the stack with no layer, for an unknown cause. So the zero of these shifts is unsure by about that much, and those from the blank were mostly more negative than the measured ones.", "threshold_shift_of_all_cells_V": {"mean": -0.701, "standard_error": 0.078, "cells": 128, "mean_from_the_stack_with_no_layer": -0.291}, "r2SCAN": {"vacuum_step_hafnia_less_silica_eV": 0.199, "slab_gap_eV": 3.92, "highest_filled_state_shares": {"O": 0.95, "Si": 0.0, "Hf": 0.05, "Gd": 0.0}, "lowest_empty_state_shares": {"O": 0.5, "Si": 0.28, "Hf": 0.01, "Gd": 0.2}, "threshold_shift_V": -1.636, "largest_force_left_eV_per_angstrom": 0.241, "dopants": {"Gd": {"effective_coordination_number": 4.8, "oxygen_bond_angstrom": 2.254, "share_of_its_oxygens_on_Si": 0.57, "share_of_its_oxygens_on_Hf": 0.26}}, "Si_O_Si_bridges": 38, "oxygens_on_one_Si": 19, "O_O_bonds": 0}, "structure_from_the_learned_potentials": {"cell_angstrom": [10.5, 10.5, 31.0], "elements": "O O O O Si O Si O O O O O Si O O Si Si Si O Si Si O O O Si O Si O O Si O O O Si O O O O O Si Si O O Si O O O O O Si Si O O O O O O Si Si O Si O O O Si Si O O Si O O Si O Hf Hf O O O O O O O O O O O O Hf O O Hf Hf O O O Hf Hf O O Hf O Hf Hf O Hf Hf Hf Hf O O Hf O Hf O O O O O O O O O O Hf O O O O Hf Hf Hf Hf O O O O Hf O Hf O O Hf O O O O O Gd O Gd O O Gd O O O O Gd Gd Gd O Gd Gd O O O O O O O Gd Gd Gd Gd", "tags": "010011110010000101000110111100010010000011101100100010111111000110101101212112222211122112221222111211121121112222121111211121222112122222212111111111111111111111111111111111", "positions_angstrom": [[7.958, 3.794, 7.832], [6.329, 8.859, 10.196], [5.118, 6.359, 5.532], [9.864, 5.05, 6.281], [2.983, 9.494, 9.807], [0.524, 3.285, 9.825], [5.797, 3.09, 11.331], [10.406, 2.294, 12.196], [9.252, 0.925, 7.983], [0.346, 1.408, 5.85], [2.197, 0.366, 14.7], [6.62, 9.999, 7.846], [1.799, 3.466, 8.794], [5.679, 4.941, 7.621], [5.818, 0.955, 5.673], [0.071, 8.184, 12.185], [1.825, 1.175, 6.528], [3.175, 8.285, 12.518], [1.164, 7.209, 6.739], [4.845, 2.131, 6.224], [5.746, 4.946, 5.988], [6.361, 3.621, 9.902], [2.81, 2.356, 16.99], [1.703, 10.051, 6.533], [3.232, 1.853, 10.902], [3.336, 6.871, 13.329], [8.736, 5.96, 11.936], [7.413, 5.921, 12.876], [5.318, 7.782, 7.861], [0.31, 5.913, 7.313], [3.46, 8.271, 6.187], [6.872, 2.372, 12.284], [8.858, 8.914, 9.012], [5.643, 9.071, 8.795], [4.819, 4.114, 12.041], [2.117, 8.838, 8.612], [7.311, 4.863, 5.523], [4.976, 3.59, 5.472], [1.847, 2.175, 7.816], [2.095, 8.552, 7.014], [9.446, 7.528, 9.601], [9.68, 9.429, 12.697], [7.884, 0.662, 10.21], [9.296, 1.217, 6.354], [4.196, 9.467, 12.93], [3.054, 3.104, 9.817], [4.357, 10.012, 9.113], [9.771, 6.56, 8.338], [8.391, 6.796, 10.575], [6.4, 3.652, 8.305], [5.002, 7.804, 6.261], [8.697, 2.614, 5.778], [0.189, 7.998, 10.555], [8.28, 0.032, 5.804], [6.249, 0.842, 18.206], [4.443, 0.345, 16.318], [2.817, 2.086, 12.46], [8.376, 10.437, 8.937], [1.831, 3.581, 16.545], [6.006, 4.198, 18.042], [6.719, 10.214, 6.208], [3.318, 1.574, 5.95], [5.481, 2.404, 7.734], [4.877, 1.655, 10.944], [0.14, 3.647, 11.383], [8.514, 4.124, 6.335], [2.462, 0.415, 10.494], [6.064, 8.851, 5.584], [10.08, 1.675, 16.017], [9.922, 6.798, 12.727], [1.253, 4.799, 8.045], [7.234, 6.024, 14.505], [6.306, 2.418, 23.705], [8.741, 9.406, 21.39], [7.77, 2.416, 25.097], [6.719, 0.065, 13.814], [10.197, 4.108, 21.581], [1.053, 5.918, 23.708], [1.053, 9.423, 23.704], [1.056, 2.421, 23.714], [9.028, 9.431, 23.507], [3.817, 7.672, 25.464], [7.395, 9.526, 19.771], [2.624, 4.626, 15.495], [4.883, 9.408, 19.768], [6.623, 4.164, 25.527], [3.78, 9.432, 23.508], [0.892, 0.671, 20.267], [7.655, 4.203, 21.616], [3.815, 4.17, 25.474], [5.193, 7.666, 23.998], [7.775, 5.915, 25.096], [8.048, 7.274, 15.126], [1.378, 7.671, 25.517], [9.031, 2.419, 23.515], [5.187, 0.668, 23.997], [6.149, 4.148, 20.152], [7.657, 0.649, 21.688], [7.308, 2.405, 19.931], [10.437, 0.671, 23.999], [4.876, 0.652, 21.855], [6.186, 7.615, 20.093], [3.547, 9.458, 21.349], [6.628, 7.666, 25.523], [3.547, 6.001, 21.409], [6.134, 0.71, 20.261], [7.775, 9.42, 25.093], [3.418, 2.483, 21.386], [10.2, 0.642, 21.9], [9.807, 1.867, 19.687], [2.525, 5.918, 25.093], [6.302, 9.418, 23.708], [2.524, 2.42, 25.102], [9.063, 4.17, 25.471], [2.414, 4.293, 21.481], [1.371, 0.668, 25.526], [1.229, 4.316, 17.855], [2.382, 7.779, 21.671], [4.732, 2.42, 19.848], [10.201, 7.705, 21.847], [9.062, 0.668, 25.472], [7.688, 7.615, 21.496], [7.512, 5.806, 19.648], [8.826, 5.86, 21.303], [6.62, 0.668, 25.523], [10.07, 9.446, 19.823], [3.813, 0.671, 25.47], [1.374, 4.172, 25.528], [10.44, 7.671, 23.995], [8.776, 2.414, 21.367], [0.947, 7.757, 20.244], [10.439, 4.168, 24.003], [4.901, 4.112, 21.859], [9.03, 5.921, 23.511], [9.067, 7.672, 25.464], [3.782, 5.916, 23.511], [2.524, 9.423, 25.092], [3.78, 2.423, 23.516], [5.187, 4.165, 24.002], [6.134, 7.403, 18.052], [6.304, 5.914, 23.712], [1.08, 4.416, 19.876], [4.927, 7.757, 21.828], [10.2, 6.076, 19.799], [8.611, 2.148, 16.536], [1.883, 2.434, 19.926], [4.978, 5.926, 20.049], [2.359, 10.415, 16.739], [9.69, 0.874, 14.634], [5.004, 2.397, 17.253], [2.085, 9.495, 19.695], [0.6, 2.896, 15.671], [5.676, 9.393, 17.364], [0.173, 0.616, 17.126], [7.768, 4.647, 15.204], [5.495, 2.525, 15.091], [5.733, 6.188, 15.168], [8.34, 9.419, 14.677], [8.534, 0.569, 18.186], [3.703, 6.666, 15.573], [3.221, 8.298, 10.868], [6.411, 0.026, 11.648], [3.012, 4.469, 13.092], [2.398, 0.659, 21.662], [2.201, 6.146, 19.789], [9.232, 4.502, 11.505], [1.547, 8.671, 12.745], [7.771, 9.687, 16.696], [3.379, 8.416, 16.632], [1.314, 4.596, 11.966], [7.493, 2.545, 14.44], [0.801, 0.623, 13.062], [7.256, 5.733, 17.349], [4.337, 0.803, 14.234]]}, "structure_after_r2SCAN": {"cell_angstrom": [10.5, 10.5, 31.0], "elements": "O O O O Si O Si O O O O O Si O O Si Si Si O Si Si O O O Si O Si O O Si O O O Si O O O O O Si Si O O Si O O O O O Si Si O O O O O O Si Si O Si O O O Si Si O O Si O O Si O Hf Hf O O O O O O O O O O O O Hf O O Hf Hf O O O Hf Hf O O Hf O Hf Hf O Hf Hf Hf Hf O O Hf O Hf O O O O O O O O O O Hf O O O O Hf Hf Hf Hf O O O O Hf O Hf O O Hf O O O O O Gd O Gd O O Gd O O O O Gd Gd Gd O Gd Gd O O O O O O O Gd Gd Gd Gd", "tags": "010011110010000101000110111100010010000011101100100010111111000110101101212112222211122112221222111211121121112222121111211121222112122222212111111111111111111111111111111111", "positions_angstrom": [[7.958, 3.794, 7.832], [6.339, 8.83, 10.18], [5.118, 6.359, 5.532], [9.864, 5.05, 6.281], [2.98, 9.499, 9.806], [0.538, 3.256, 9.836], [5.803, 3.08, 11.31], [10.368, 2.416, 12.265], [9.252, 0.925, 7.983], [0.346, 1.408, 5.85], [2.232, 0.378, 14.663], [6.62, 9.999, 7.846], [1.799, 3.466, 8.794], [5.679, 4.941, 7.621], [5.818, 0.955, 5.673], [0.108, 8.218, 12.136], [1.825, 1.175, 6.528], [3.209, 8.331, 12.507], [1.164, 7.209, 6.739], [4.845, 2.131, 6.224], [5.746, 4.946, 5.988], [6.366, 3.628, 9.891], [2.841, 2.463, 16.932], [1.703, 10.051, 6.533], [3.23, 1.88, 10.867], [3.396, 6.941, 13.339], [8.753, 6.015, 11.912], [7.431, 6.007, 12.84], [5.318, 7.782, 7.861], [0.31, 5.913, 7.313], [3.46, 8.271, 6.187], [6.88, 2.347, 12.235], [8.858, 8.914, 9.012], [5.643, 9.071, 8.795], [4.828, 4.11, 12.01], [2.117, 8.838, 8.612], [7.311, 4.863, 5.523], [4.976, 3.59, 5.472], [1.847, 2.175, 7.816], [2.095, 8.552, 7.014], [9.463, 7.538, 9.59], [9.711, 9.482, 12.572], [7.84, 0.692, 10.165], [9.296, 1.217, 6.354], [4.24, 9.532, 12.836], [3.078, 3.123, 9.776], [4.357, 10.012, 9.113], [9.771, 6.56, 8.338], [8.392, 6.847, 10.562], [6.4, 3.652, 8.305], [5.002, 7.804, 6.261], [8.697, 2.614, 5.778], [0.234, 7.983, 10.513], [8.28, 0.032, 5.804], [6.334, 0.993, 18.092], [4.48, 0.502, 16.256], [2.784, 2.139, 12.404], [8.365, 10.433, 8.93], [1.847, 3.662, 16.472], [6.092, 4.395, 17.942], [6.719, 10.214, 6.208], [3.318, 1.574, 5.95], [5.481, 2.404, 7.734], [4.865, 1.661, 10.927], [0.147, 3.707, 11.375], [8.514, 4.124, 6.335], [2.455, 0.433, 10.469], [6.064, 8.851, 5.584], [10.156, 1.728, 15.945], [9.94, 6.849, 12.71], [1.253, 4.799, 8.045], [7.286, 6.032, 14.469], [6.35, 2.581, 23.535], [8.785, 9.552, 21.255], [7.814, 2.578, 24.928], [6.763, 0.048, 13.83], [10.251, 4.285, 21.453], [1.096, 6.081, 23.539], [1.097, 9.586, 23.535], [1.099, 2.584, 23.545], [9.072, 9.594, 23.338], [3.861, 7.835, 25.294], [7.411, 9.643, 19.668], [2.649, 4.694, 15.433], [4.924, 9.566, 19.617], [6.667, 4.326, 25.357], [3.824, 9.595, 23.339], [0.946, 0.852, 20.129], [7.713, 4.371, 21.487], [3.859, 4.333, 25.305], [5.237, 7.829, 23.829], [7.819, 6.078, 24.927], [8.116, 7.246, 15.156], [1.422, 7.834, 25.347], [9.075, 2.582, 23.346], [5.231, 0.831, 23.827], [6.206, 4.314, 20.036], [7.723, 0.806, 21.512], [7.354, 2.572, 19.817], [10.481, 0.834, 23.83], [4.918, 0.812, 21.702], [6.24, 7.754, 19.982], [3.595, 9.62, 21.186], [6.672, 7.829, 25.353], [3.58, 6.166, 21.249], [6.187, 0.876, 20.134], [7.819, 9.583, 24.924], [3.473, 2.648, 21.236], [10.253, 0.811, 21.747], [9.899, 2.106, 19.58], [2.569, 6.081, 24.924], [6.346, 9.58, 23.539], [2.568, 2.582, 24.933], [9.107, 4.333, 25.301], [2.469, 4.458, 21.327], [1.415, 0.831, 25.356], [1.211, 4.431, 17.744], [2.43, 7.952, 21.488], [4.795, 2.578, 19.705], [10.253, 7.879, 21.682], [9.106, 0.83, 25.302], [7.739, 7.768, 21.38], [7.558, 5.977, 19.577], [8.885, 6.029, 21.18], [6.664, 0.831, 25.353], [10.094, 9.643, 19.68], [3.857, 0.834, 25.301], [1.418, 4.335, 25.359], [10.484, 7.834, 23.826], [8.826, 2.588, 21.23], [0.994, 7.916, 20.082], [10.483, 4.331, 23.833], [4.946, 4.266, 21.706], [9.074, 6.084, 23.342], [9.111, 7.835, 25.295], [3.826, 6.079, 23.341], [2.568, 9.586, 24.923], [3.824, 2.586, 23.347], [5.231, 4.328, 23.832], [6.205, 7.499, 17.942], [6.348, 6.077, 23.542], [1.111, 4.558, 19.768], [4.967, 7.921, 21.668], [10.238, 6.243, 19.656], [8.697, 2.229, 16.456], [1.949, 2.605, 19.806], [5.014, 6.078, 19.908], [2.426, 10.479, 16.764], [9.755, 0.877, 14.596], [5.064, 2.572, 17.174], [2.118, 9.665, 19.508], [0.66, 2.949, 15.562], [5.745, 9.52, 17.27], [0.251, 0.713, 17.085], [7.858, 4.653, 15.098], [5.558, 2.625, 14.984], [5.789, 6.203, 15.091], [8.426, 9.405, 14.632], [8.626, 0.671, 18.148], [3.798, 6.69, 15.633], [3.224, 8.295, 10.853], [6.408, -0.003, 11.666], [3.025, 4.556, 13.079], [2.452, 0.811, 21.487], [2.228, 6.299, 19.64], [9.247, 4.573, 11.44], [1.576, 8.684, 12.724], [7.892, 9.758, 16.639], [3.519, 8.522, 16.589], [1.336, 4.683, 11.878], [7.598, 2.557, 14.367], [0.844, 0.682, 13.007], [7.476, 5.892, 17.299], [4.354, 0.908, 14.174]]}, "run_times": ["melt and quench of 2 cells with the learned potential PET-MAD, 64 runs (174 atoms): 2,160 to 6,438 s each on 4 vCPUs (AMD EPYC, Intel Xeon).", "r²SCAN relaxation in VASP, 128 runs (174 atoms): 1,332 to 7,507 s each on 16 vCPUs (AMD EPYC, Intel Xeon).", "HSE06 single point in VASP, 4 runs (174 atoms): 1,498 to 1,744 s each on 16 vCPUs (AMD EPYC)."]}